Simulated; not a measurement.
{"formula": "Cu2ZnGeS4", "space_group": "I-4", "property": "point defect", "of": {"defect": "Ge on Zn's site"}, "method": {"name": "r²SCAN supercell at one k-point, searched from several starting structures in PBEsol, corrected for its size, and set against HSE06's band edges", "program": "VASP 6.6.1, with our DFT code for the band edges and the permittivity, and pydefect 0.10.1 for the correction", "known_error": "This sort of defect wasn't checked systematically, but donors' levels deeper than 0.1 eV were 0.4 eV from measured ones on average, and anion vacancies' 0.6 eV; formation energies were 0.5 eV off for Schottky and Frenkel pairs, nearly all in halides, and a like calculation of neutral oxygen vacancies was 0.8 eV off."}, "notes": ["Charges from +2 to 0 were calculated, in a supercell of 48 atoms whose images lie 9.9 Å apart. There, at one mean-value k-point, away from Γ, VASP relaxed eight defect structures with PBEsol, and then, with r²SCAN, the best at each charge that the defect held. A relaxation stops, often at its first step in the second functional, once it is predicted to gain under 4 meV more in the first or 8 meV in the second, and that gain is counted. One that runs out of steps may have up to 50 meV left. The size correction (after Kumagai and Oba) uses a static permittivity of 10.3 to 10.7 by axis.", "The remaining notes are on the crystal's structure and ground state.", "r²SCAN puts Cu's and Ag's filled d levels too high, so such a compound's gap is typically 0.6 to 1.1 eV too narrow, and can close."], "caution": "Some of these results are doubtful; see the notes after them.", "values": {"host_band_gap_eV": 1.9, "stable_charges": [2, 1, 0], "further_charges_may_be_stable": true, "transition_levels": [{"charges": "+2/+1", "above_valence_band_eV": 0.67, "below_conduction_band_eV": 1.23}, {"charges": "+1/0", "above_valence_band_eV": 0.92, "below_conduction_band_eV": 0.98}], "formation_energy_with_fermi_level_at_valence_band_top_eV": {"+2": -0.25, "+1": 0.42, "0": 1.34}, "formation_energy_with_fermi_level_in_mid_gap_eV": 1.34, "growth_for_these_energies": {"favours_the_defect": "most", "chemical_potentials_from_elements_at_0_K_eV": {"Ge": 0.0, "Zn": -1.41}, "in_equilibrium_with": ["elemental Ge", "solid GeS₂ from the Materials Project", "solid Cu₅Ge₂S₇ (structure by analogy)"]}, "opposite_growth": {"chemical_potentials_from_elements_at_0_K_eV": {"Ge": 0.0, "Zn": -1.13}, "in_equilibrium_with": ["solid ZnS from the Materials Project", "solid Cu₃GeS₄ from Alexandria"], "adds_to_formation_energy_eV": 0.28}, "unpaired_electrons": {"+2": 0, "+1": 1, "0": 0}, "capture_of_a_carrier": {"charge_before": 1, "captures": "electron", "zero_phonon_line_eV": 0.98, "relaxation_energy_eV": 0.3, "mean_phonon_energy_meV": 35, "huang_rhys_factor": 8.6, "classical_barrier_to_nonradiative_capture_eV": 0.38, "emission_peak_if_radiative_eV": 0.68, "emission_width_at_300_K_eV": 0.32}}, "structure": {"cell": {"a": 5.308, "c": 10.526}, "sites": [["Cu", "2a", 0, 0, 0], ["Cu", "2c", 0, 0.5, 0.25], ["Zn", "2b", 0, 0, 0.5], ["Ge", "2d", 0, 0.5, 0.75], ["S", "8g", 0.2423, 0.2501, 0.8729]], "relaxed_in": "r²SCAN", "starting_structure": "a calculated one from the Materials Cloud three-dimensional crystals database, as copied in the data set Massive Atomic Diversity"}, "ground_state": {"method": "r²SCAN", "program": "our DFT code", "energy_above_hull_meV_per_atom": 0, "magnetic_order": "none"}, "notes_on_the_results": {"notes": ["Aligned by the mean electrostatic potential, HSE06's valence-band top lies 0.68 eV below r²SCAN's, and its conduction-band bottom 0.18 eV above r²SCAN's, whose gap is 1.04 eV with the supercell's settings. Unless it is said below, a deep level stays put while those edges move, so its depth changes by that edge's shift.", "At a charge of +2, it has 4 S at 2.29 Å, where Zn had 4 S at 2.33 Å. At a charge of +1, with one unpaired electron and 72% of the atoms' spin on one Ge and four S, it has 4 S at 2.44 Å, where Zn had 4 S at 2.33 Å. At a charge of 0, it has 4 S at 2.55 Å, where Zn had 4 S at 2.33 Å.", "At a charge of +1 the defect can capture an electron from the conduction-band bottom, which frees 0.98 eV. The atoms then move, by 2.0 amu^½ Å in mass-weighted distance, and give 0.30 eV to phonons, so the emission peaks at 0.68 eV. Of that relaxation, 0.05 eV is the correction for the cell's size, mostly for the ions' polarisation beyond it. The motion and its forces are only those within the cell. By the forces that set off that motion, the phonons' mean energy is 35 meV, and so the Huang–Rhys factor is 8.6. That makes the band 0.24 eV wide at half its height in the cold, and 0.32 eV at 300 K. The two states' parabolas cross 0.38 eV up, which is the classical barrier to capture without light. Any error in HSE06's gap passes into these energies. Stiff modes rule the phonons' mean energy, so the Huang–Rhys factor is a lower bound. In our tests in GaN, this method's emission peaks were 0.15 to 0.9 eV too low.", "No run was made at a negative charge, since the search stops where PBEsol shows no level of the defect's own for more electrons, so such a state isn't ruled out.", "With the Fermi level less than 0.13 eV above the valence-band top its energy is below zero, so it would form until it had pushed the Fermi level back.", "The level (+2/+1) lies inside r²SCAN's own valence band, and would leave the gap if it moved with that edge to HSE06's. Only the nearest neighbours are listed, so longer bonds may be left out."]}, "run_times": {"this_property": ["Our DFT code, r²SCAN single point (8 atoms, 75 k-points): 6 s on 4 vCPUs (AMD EPYC).", "Our DFT code, HSE06 single point with band energies (8 atoms, 5×5×5 k-mesh, bands at 1 k-point): 59 s on 16 vCPUs (AMD EPYC).", "Our DFT code, r²SCAN single point with band energies (8 atoms, 128 k-points, bands at 4 k-points): 8 s on 4 vCPUs (AMD EPYC).", "Our DFT code, r²SCAN DFPT Γ-point phonons, permittivity and Born charges with their ground state (8 atoms, 144 k-points, 9×9×9 k-mesh for the density and further k-points of its own for the field's response): 57 s on 16 vCPUs (AMD EPYC).", "pydefect, finite-size charge corrections, 7 runs: 3 s each on 4 vCPUs (AMD EPYC), summing to 21 s.", "Its runs, timed or not, include those on the perfect crystal, and any on an element, but not those behind its hull of competing phases."]}}